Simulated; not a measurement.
{"material": "amorphous SiO₂/largely crystalline HfO₂ with an oxide layer of 50% Ge and 50% Ho", "family": "dipole layers between amorphous silica and largely crystalline hafnia", "design": {"dopant": "Ho", "codopant": "Ge", "share": 50}, "added_cations_1e14_per_cm2": {"Ge": 3.63, "Ho": 3.63}, "method": "Learned potentials made this structure. NEP89 quenched the two films, and PET-MAD relaxed them, and then, with every mass set to 25 u, melted the middle of the stack at 5000 K, held it at 3200 K for 4.5 ps, cooled it to 1400 K in 9 ps and then to 100 K, and relaxed it. r²SCAN in our DFT code at 500 eV (PAW, Γ point, dipole correction) then relaxed it for up to 12 steps, towards 0.12 eV/Å. Atoms tagged 0 stayed where the potentials put them, and those tagged 2 moved as one body. The undoped stacks' and crystalline oxides' values were calculated beforehand in our DFT code, with the same PAW files. A threshold shift is the vacuum step of a blank, which is the same stack with a layer of HfO₂, less this stack's. The learned potential is poor for open 4f shells, so it melted Y in place of Ho, and only the DFT relaxation tells the two apart. There Ho is trivalent, with its 4f electrons held in the core, so their levels are left out of the gap.", "check_against_measurements": "This method missed its check: for six elements, differences between mean shifts were 0.32 V off, where 0.25 was allowed and predicting no change gives 0.44. That supports a large change's direction, and not its size. The other quantities are unchecked. No measured shift was compared for Ge. No measured shift was compared for Ho.", "limits": "There is no silicon channel, gate metal or fixed charge, and the layer was put at the interface by hand. The potentials have no explicit long-range electrostatics. PET-MAD's energies favour large dipoles more than r²SCAN's do, so it probably exaggerates differences between layers. The slab's free faces can set its gap. The melt's height is fixed by an assumed volume for each oxide, which the added thickness mostly repeats.", "note": "This is one small glass. Its step scatters from glass to glass by 0.6 to 1.2 V, depending on the layer, so only the mean of many is a prediction. A state's shares are as our DFT code divides it among the atoms, and another division would give other shares.", "caution": "Some of these results are doubtful; see the notes after them.", "zero_of_the_shifts": "The blank only adds HfO₂ to HfO₂, which should shift nothing, yet its vacuum step lies 0.26 ± 0.05 V from that of the stack with no layer, for an unknown cause. So the zero of these shifts is unsure by about that much, and those from the blank were mostly more negative than the measured ones. This layer's mean shift is negative from the blank and positive from the stack with no layer, so the calculation doesn't show which way it moves a threshold.", "threshold_shift_of_all_cells_V": {"mean": -0.225, "standard_error": 0.069, "cells": 126, "mean_from_the_stack_with_no_layer": 0.033}, "r2SCAN": {"vacuum_step_hafnia_less_silica_eV": -2.635, "slab_gap_eV": 3.494, "highest_filled_state_shares": {"O": 0.95, "Si": 0.03, "Hf": 0.0, "Ge": 0.0, "Ho": 0.02}, "lowest_empty_state_shares": {"O": 0.39, "Si": 0.0, "Hf": 0.61, "Ge": 0.0, "Ho": 0.0}, "threshold_shift_V": 1.359, "largest_force_left_eV_per_angstrom": 0.107, "dopants": {"Ge": {"effective_coordination_number": 4.16, "oxygen_bond_angstrom": 1.78, "share_of_its_oxygens_on_Si": 0.38, "share_of_its_oxygens_on_Hf": 0.38}, "Ho": {"effective_coordination_number": 5.53, "oxygen_bond_angstrom": 2.269, "share_of_its_oxygens_on_Si": 0.44, "share_of_its_oxygens_on_Hf": 0.44}}, "Si_O_Si_bridges": 41, "oxygens_on_one_Si": 14, "O_O_bonds": 0}, "structure_from_the_learned_potentials": {"cell_angstrom": [10.5, 10.5, 29.0], "elements": "O O O O O O Si O Si Si Si O O O O O Si Si Si O O O O O O Si Si Si O O O Si O O O O Si O O O O Si O O O O Si Si O O Si Si O O Si O O O O O Si Si Si Si O O O Si O O O Si O O Hf O O Hf Hf Hf O O O Hf O O O O Hf O O O Hf O O Hf O O O O Hf O Hf O O Hf O O O O O O Hf Hf Hf O Hf Hf O O O Hf Hf O Hf O O O Hf O Hf O O O O O O O O Hf Hf O O Hf Ge O O Ge O O O Ge O O Ho Ge O O O O O Ho Ho O Ho O", "tags": "0100011001001011101011011001110111101000011011110111000011000001101010102222111211211221221221212221112212222111221111111222111212112121212222111111111111111111111111", "positions_angstrom": [[2.609, 7.785, 8.139], [7.303, 4.368, 14.315], [5.663, 5.964, 8.356], [4.306, 8.141, 6.191], [8.296, 1.01, 6.027], [9.283, 5.974, 14.466], [0.118, 4.327, 11.922], [8.242, 5.737, 7.351], [5.286, 4.387, 8.29], [1.253, 7.393, 11.913], [10.488, 8.053, 6.305], [6.395, 3.799, 7.28], [2.871, 0.146, 12.196], [2.153, 3.563, 5.571], [7.443, 6.352, 12.431], [1.344, 9.782, 9.191], [0.606, 2.09, 14.114], [8.825, 5.439, 5.864], [1.286, 8.197, 8.936], [3.838, 4.085, 7.628], [4.41, 0.889, 9.972], [5.155, 3.854, 9.812], [0.274, 1.742, 5.861], [9.088, 4.403, 12.39], [2.018, 4.431, 18.01], [6.728, 1.001, 6.358], [0.624, 3.317, 6.105], [9.534, 10.338, 15.385], [6.336, 8.422, 11.55], [10.021, 0.348, 10.739], [6.477, 1.127, 7.986], [5.638, 0.312, 9.108], [2.061, 1.586, 14.665], [6.836, 10.468, 10.15], [3.875, 2.567, 11.773], [6.797, 8.0, 7.375], [1.147, 3.466, 9.238], [1.538, 8.068, 5.787], [9.853, 0.628, 8.055], [2.889, 5.972, 6.116], [6.051, 10.086, 5.934], [3.866, 3.915, 10.858], [1.213, 1.861, 9.401], [4.785, 4.361, 5.211], [5.449, 0.389, 12.341], [2.542, 4.011, 9.862], [4.079, 0.976, 11.586], [0.336, 0.525, 9.346], [9.567, 6.902, 5.567], [1.139, 7.394, 10.311], [6.641, 10.021, 11.705], [7.523, 7.374, 11.185], [9.976, 4.324, 5.535], [4.895, 9.647, 8.255], [7.15, 6.618, 8.168], [6.222, 2.207, 5.374], [3.97, 2.09, 16.798], [8.954, 8.131, 11.068], [7.487, 4.775, 5.102], [0.604, 3.731, 7.659], [3.409, 4.463, 6.094], [5.507, 8.925, 6.937], [6.265, 3.812, 5.66], [8.204, 5.316, 13.385], [9.503, 8.702, 15.178], [0.049, 7.833, 7.957], [0.078, 4.079, 10.318], [2.859, 7.511, 6.555], [7.55, 6.712, 9.721], [9.984, 9.557, 5.956], [8.042, 10.208, 12.55], [9.77, 0.587, 6.448], [8.84, 3.632, 21.884], [1.848, 8.883, 21.891], [7.091, 10.296, 22.37], [3.591, 1.237, 23.898], [1.998, 9.962, 18.261], [3.27, 5.988, 18.553], [1.808, 3.307, 19.717], [5.342, 2.384, 23.472], [8.082, 0.399, 15.798], [9.086, 7.159, 18.893], [3.596, 8.928, 23.849], [3.565, 0.83, 18.269], [3.775, 7.617, 19.691], [1.844, 6.161, 22.082], [7.094, 6.487, 23.894], [0.105, 9.732, 20.118], [7.092, 5.046, 22.368], [1.843, 3.633, 21.887], [0.072, 2.164, 20.028], [5.346, 3.63, 21.885], [3.592, 10.296, 22.373], [9.131, 2.154, 17.93], [8.842, 8.881, 21.888], [7.108, 6.132, 18.511], [0.094, 6.487, 23.896], [5.341, 0.909, 22.084], [7.093, 1.238, 23.894], [6.9, 7.646, 19.88], [8.815, 3.242, 19.714], [0.17, 0.149, 16.483], [8.842, 2.384, 23.469], [3.594, 3.679, 23.843], [1.684, 1.967, 18.064], [1.845, 7.632, 23.474], [1.843, 0.911, 22.083], [0.092, 1.239, 23.896], [3.595, 6.485, 23.894], [0.205, 3.099, 15.361], [1.441, 7.355, 14.735], [5.206, 4.98, 18.293], [0.093, 10.298, 22.372], [3.593, 5.046, 22.368], [8.603, 8.895, 19.83], [5.077, 6.587, 14.933], [5.362, 3.564, 19.803], [2.042, 8.737, 19.802], [7.081, 4.799, 20.209], [4.009, 9.212, 15.417], [3.655, 10.096, 20.206], [5.344, 7.633, 23.47], [1.843, 2.384, 23.472], [0.092, 8.929, 23.847], [5.416, 8.984, 19.576], [6.906, 2.868, 16.613], [6.952, 2.341, 19.406], [8.843, 0.908, 22.081], [0.077, 0.642, 18.401], [5.341, 8.881, 21.885], [2.311, 2.99, 16.203], [7.022, 10.093, 20.33], [5.344, 6.158, 22.079], [0.183, 4.816, 20.073], [7.09, 8.93, 23.844], [8.913, 4.738, 18.36], [7.093, 3.68, 23.846], [3.374, 4.324, 15.257], [0.09, 3.68, 23.843], [0.093, 5.048, 22.369], [8.844, 7.633, 23.473], [8.844, 6.16, 22.082], [1.354, 6.954, 19.021], [7.296, 1.146, 17.495], [10.375, 5.979, 18.602], [5.73, 7.853, 17.658], [5.477, 0.082, 18.17], [10.346, 7.138, 15.314], [3.497, 4.737, 20.278], [3.322, 6.895, 16.873], [0.881, 5.787, 12.316], [4.669, 7.795, 16.166], [8.698, 10.184, 18.345], [0.715, 3.028, 12.762], [3.254, 5.985, 13.736], [9.522, 9.59, 11.819], [10.187, 0.684, 14.03], [2.693, 7.75, 12.525], [3.727, 2.288, 19.662], [7.264, 5.706, 16.637], [0.416, 8.736, 12.559], [8.799, 4.108, 16.165], [5.607, 4.495, 15.806], [3.894, 5.105, 11.918], [2.379, 9.579, 13.955], [10.385, 6.053, 16.775]]}, "structure_after_r2SCAN": {"cell_angstrom": [10.5, 10.5, 29.0], "elements": "O O O O O O Si O Si Si Si O O O O O Si Si Si O O O O O O Si Si Si O O O Si O O O O Si O O O O Si O O O O Si Si O O Si Si O O Si O O O O O Si Si Si Si O O O Si O O O Si O O Hf O O Hf Hf Hf O O O Hf O O O O Hf O O O Hf O O Hf O O O O Hf O Hf O O Hf O O O O O O Hf Hf Hf O Hf Hf O O O Hf Hf O Hf O O O Hf O Hf O O O O O O O O Hf Hf O O Hf Ge O O Ge O O O Ge O O Ho Ge O O O O O Ho Ho O Ho O", "tags": "0100011001001011101011011001110111101000011011110111000011000001101010102222111211211221221221212221112212222111221111111222111212112121212222111111111111111111111111", "positions_angstrom": [[2.609, 7.785, 8.139], [7.333, 4.348, 14.17], [5.663, 5.964, 8.356], [4.306, 8.141, 6.191], [8.296, 1.01, 6.027], [9.23, 6.054, 14.309], [0.141, 4.441, 11.817], [8.242, 5.737, 7.351], [5.286, 4.387, 8.29], [1.243, 7.485, 11.87], [10.488, 8.053, 6.305], [6.395, 3.799, 7.28], [2.848, 0.222, 12.105], [2.153, 3.563, 5.571], [7.309, 6.346, 12.358], [1.342, 9.81, 9.187], [0.581, 2.169, 13.943], [8.825, 5.439, 5.864], [1.286, 8.229, 8.913], [3.838, 4.085, 7.628], [4.42, 0.948, 9.943], [5.179, 3.858, 9.814], [0.274, 1.742, 5.861], [9.099, 4.508, 12.235], [1.967, 4.542, 17.765], [6.728, 1.001, 6.358], [0.624, 3.317, 6.105], [9.472, 10.427, 15.165], [6.288, 8.471, 11.557], [9.954, 0.377, 10.696], [6.477, 1.127, 7.986], [5.634, 0.32, 9.096], [2.022, 1.651, 14.516], [6.826, 10.476, 10.146], [3.902, 2.626, 11.786], [6.797, 8.0, 7.375], [1.165, 3.489, 9.213], [1.538, 8.068, 5.787], [9.853, 0.628, 8.055], [2.889, 5.972, 6.116], [6.051, 10.086, 5.934], [3.883, 3.948, 10.834], [1.186, 1.893, 9.443], [4.785, 4.361, 5.211], [5.431, 0.453, 12.33], [2.567, 4.005, 9.845], [4.084, 1.042, 11.546], [0.327, 0.55, 9.339], [9.567, 6.902, 5.567], [1.11, 7.429, 10.284], [6.611, 10.064, 11.701], [7.459, 7.417, 11.166], [9.976, 4.324, 5.535], [4.895, 9.647, 8.255], [7.15, 6.618, 8.168], [6.222, 2.207, 5.374], [3.955, 2.239, 16.605], [8.919, 8.124, 11.158], [7.487, 4.775, 5.102], [0.604, 3.731, 7.659], [3.409, 4.463, 6.094], [5.507, 8.925, 6.937], [6.265, 3.812, 5.66], [8.177, 5.349, 13.242], [9.411, 8.788, 14.983], [0.049, 7.833, 7.957], [0.11, 4.22, 10.221], [2.859, 7.511, 6.555], [7.55, 6.769, 9.707], [9.984, 9.557, 5.956], [8.01, 10.254, 12.545], [9.77, 0.587, 6.448], [8.782, 3.744, 21.618], [1.789, 8.995, 21.625], [7.032, 10.408, 22.103], [3.532, 1.349, 23.632], [1.958, 10.063, 17.997], [3.233, 6.095, 18.272], [1.766, 3.415, 19.471], [5.284, 2.496, 23.206], [8.032, 0.511, 15.579], [9.042, 7.276, 18.646], [3.537, 9.04, 23.583], [3.522, 0.936, 18.026], [3.722, 7.733, 19.403], [1.785, 6.273, 21.815], [7.035, 6.599, 23.627], [0.06, 9.848, 19.863], [7.034, 5.158, 22.102], [1.784, 3.745, 21.62], [0.026, 2.284, 19.794], [5.287, 3.742, 21.619], [3.533, 10.408, 22.106], [9.094, 2.272, 17.689], [8.784, 8.993, 21.621], [7.052, 6.244, 18.251], [0.035, 6.599, 23.629], [5.282, 1.021, 21.817], [7.034, 1.35, 23.628], [6.857, 7.759, 19.642], [8.759, 3.34, 19.464], [0.113, 0.228, 16.261], [8.783, 2.496, 23.203], [3.535, 3.791, 23.577], [1.646, 2.069, 17.837], [1.786, 7.744, 23.207], [1.784, 1.023, 21.817], [0.033, 1.351, 23.63], [3.536, 6.597, 23.628], [0.177, 3.196, 15.178], [1.395, 7.486, 14.615], [5.154, 5.07, 18.019], [0.034, 10.41, 22.106], [3.534, 5.158, 22.101], [8.55, 9.007, 19.573], [5.109, 6.649, 14.719], [5.313, 3.67, 19.532], [1.991, 8.847, 19.534], [7.001, 4.916, 19.956], [4.011, 9.306, 15.21], [3.598, 10.206, 19.95], [5.285, 7.745, 23.203], [1.784, 2.496, 23.205], [0.033, 9.041, 23.581], [5.369, 9.082, 19.314], [6.871, 2.983, 16.452], [6.903, 2.443, 19.188], [8.784, 1.02, 21.815], [0.032, 0.756, 18.16], [5.282, 8.993, 21.618], [2.282, 3.114, 15.995], [6.967, 10.204, 20.069], [5.285, 6.27, 21.813], [0.14, 4.939, 19.822], [7.031, 9.042, 23.578], [8.844, 4.849, 18.146], [7.034, 3.792, 23.579], [3.344, 4.435, 15.065], [0.031, 3.792, 23.576], [0.034, 5.16, 22.102], [8.785, 7.745, 23.206], [8.785, 6.272, 21.815], [1.31, 7.069, 18.758], [7.24, 1.248, 17.268], [10.328, 6.089, 18.361], [5.724, 7.949, 17.419], [5.426, 0.186, 17.927], [10.288, 7.237, 15.12], [3.45, 4.86, 20.014], [3.324, 6.985, 16.596], [0.905, 5.872, 12.294], [4.693, 7.882, 15.912], [8.651, 10.315, 18.114], [0.72, 3.112, 12.611], [3.247, 6.11, 13.609], [9.481, 9.638, 11.794], [10.14, 0.784, 13.836], [2.695, 7.866, 12.441], [3.678, 2.4, 19.431], [7.217, 5.786, 16.394], [0.421, 8.837, 12.5], [8.767, 4.19, 15.976], [5.594, 4.537, 15.558], [3.889, 5.166, 11.862], [2.349, 9.67, 13.832], [10.335, 6.114, 16.558]]}, "notes_on_the_results": {"known_limit": "Where our DFT code holds a lanthanide's 4f shell in the core, it uses pslibrary's PAW files with an added f projector. That projector was set by agreement with VASP, so a repeat in VASP isn't wholly independent. "}, "run_times": ["melt and quench of 2 cells with the learned potential PET-MAD, 64 runs (166 atoms): 2,345 to 5,804 s each on 4 vCPUs (AMD EPYC, Intel Xeon).", "r²SCAN relaxation in our DFT code, 127 runs (166 atoms): 104 to 1,293 s each on 16 vCPUs (AMD EPYC, Intel Xeon).", "HSE06 single point in our DFT code, 4 runs (166 atoms): 643 to 992 s each on 16 vCPUs (AMD EPYC)."]}